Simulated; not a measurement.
{"property": "charge levels of a point defect", "host": "bixbyite In₂O₃", "formula": "In2O3", "space_group": "Ia-3", "defect": "S on a site of O", "symbol": "S_O", "method": "The defects' values and the gaps are calculated by DFT, and not measured. The main ones are the hybrid HSE06's, with PBE0's and r²SCAN's beside them where those were obtained. The program is the DFT code, a plane-wave PAW code, at 420 eV, with one mean-value k-point in each supercell. In every functional the cell is held at r²SCAN's lattice, and the host's sites and the distances between them are r²SCAN's. At each charge r²SCAN relaxed many starts in the small cell (sites, bonds made or broken, spins and random moves), and the best of those in the main cell. HSE06 then relaxed the best few at the charges that might be stable, with further starts where a carrier might settle on one atom. PBE0, whose gap is wider, relaxed HSE06's lowest states again. Charged cells have Kumagai and Oba's correction (Phys. Rev. B 89, 195205), by our own code, with the static permittivity. Band edges are the perfect crystal's in the same functional, a hybrid's from a coarse mesh plus r²SCAN's change to a fine one, and they aren't shifted to the measured gap. As a check of the size, r²SCAN's lowest structures were relaxed again in the large cell. There is no spin–orbit coupling, dispersion term or vibrational energy. Each run's spin is collinear and fixed. Open shells with no net spin were tried only on dangling bonds in a covalent crystal, or where some moments had turned over by themselves. Holes on separate anions were mostly tried only with parallel spins, so their net spin is undecided.", "known_error": "Against 60 measured levels of pairs, most of them in Si and none a deep one in an oxide, this method's HSE06 missed by 0.09 eV on average and by at most 0.42, so close levels or spins may be in the wrong order, and 14 of the 60 came out metastable or at or beyond a band's edge. Against 18 measured binding energies HSE06 missed by 0.21 eV on average and by at most 0.74, nearly always binding too strongly. Other functionals' values weren't checked against measurements. Levels in wide-gap oxides and nitrides are probably less sure, since they move with the share of exact exchange. The large cell moved about 95% of r²SCAN's levels and bindings by 0.09 eV or less, though it tends to move a layered host's further. Searching 61 defects again, with three times the random moves, found a lower state in HSE06 for 5 of them, by 0.2 to 0.5 eV, and at 7 of 183 stable charges.", "definitions": "Each charge has the lowest sites, shape and spin that were found for it, so a level may join states on unlike sites. Levels are thermodynamic. Stable charges, structures and unlabelled values are HSE06's. A level at or just beyond an edge is of a localised state, and may lie inside the real gap, above all where HSE06's is too narrow. Another functional's values are for the same charges, from its own valence band, and may lie outside its own gap. They're left out where no such state was obtained in it, or its lowest isn't counted. A state isn't counted if a carrier has over 30% of its weight spread on the far half of the atoms, so shallow, hydrogen-like levels are missing, and such a donor or acceptor shows as charged across the gap. Nor is one in which the host breaks down at an extreme charge, by joining its anions with more holes than the parts bring or by further atoms leaving their sites, though most that have a milder charge's shape do count, as do most pairs with v_O at +2. Such states weren't searched in full. A state's energy is its cell's less the perfect cell's, with its electrons exchanged at the valence band's top and no reservoir for its atoms. Its nearest atoms are in Å from its middle. An atom's moment is the spin in its share of the cell, which can be a neighbour's dangling bond's. A small v is a vacancy.", "notes_with_values_in_HSE06_unless_they_name_another_method": ["Some of these results are doubtful; see the notes after them."], "band_gap_eV": {"HSE06": 2.6, "PBE0": 3.3, "r2SCAN": 1.66}, "stable_charges_in_HSE06": [6, 4, 2, 0], "charge_transition_levels": [{"transition": "(+6/+4)", "above_valence_band_eV": {"HSE06": 0.69, "PBE0": 1.07, "r2SCAN": -0.13, "r2SCAN_in_the_large_cell": -0.09}, "below_conduction_band_in_HSE06_eV": 1.91}, {"transition": "(+4/+2)", "above_valence_band_eV": {"HSE06": 0.81, "PBE0": 1.19, "r2SCAN": -0.03, "r2SCAN_in_the_large_cell": 0.04}, "below_conduction_band_in_HSE06_eV": 1.79}, {"transition": "(+2/0)", "above_valence_band_eV": {"HSE06": 1.54, "PBE0": 1.92, "r2SCAN": 0.76, "r2SCAN_in_the_large_cell": 0.78}, "below_conduction_band_in_HSE06_eV": 1.06}], "levels_of_metastable_charges_between": [{"transition": "(+6/+5)", "above_valence_band_eV": {"HSE06": 1.49, "r2SCAN": 0.45}, "below_conduction_band_in_HSE06_eV": 1.12}, {"transition": "(+4/+3)", "above_valence_band_eV": {"HSE06": 1.69, "r2SCAN": 0.52}, "below_conduction_band_in_HSE06_eV": 0.91}, {"transition": "(+2/+1)", "above_valence_band_eV": {"HSE06": 2.07, "PBE0": 2.46, "r2SCAN": 1.09, "r2SCAN_in_the_large_cell": 1.14}, "below_conduction_band_in_HSE06_eV": 0.53}, {"transition": "(+1/0)", "above_valence_band_eV": {"HSE06": 1.0, "PBE0": 1.38, "r2SCAN": 0.43, "r2SCAN_in_the_large_cell": 0.43}, "below_conduction_band_in_HSE06_eV": 1.6}], "states": [{"method": "HSE06", "charge": 6, "stable_for_fermi_levels_eV": [0.0, 0.69], "net_spin_μB": 0, "structure": "One O lies between the sites, with 1 S at 1.55 Å, 3 In at 2.23 to 2.60 Å and 4 O at 2.39 to 2.64 Å. One S lies between the sites, with 3 O at 1.51 to 1.55 Å and 4 In at 2.85 to 2.91 Å. A 4-fold site of O is empty, 3.25 Å from the O and 2.23 Å from the S. A 4-fold site of O is empty, 1.03 Å from the O and 2.47 Å from the S. The two empty sites are 3.72 Å apart. Those two atoms are 1.55 Å apart.", "energy_eV": {"HSE06": -340.808}, "of_which_Kumagai_Oba_correction_eV": 5.403, "nearest_atoms": ["O 0.73 -0.68 -0.28", "S -0.31 0.31 -0.86", "O 0.53 1.16 -1.80", "O -1.13 -0.55 -1.79", "In -0.33 -2.65 -0.29", "In 2.62 0.58 -0.33", "In -0.21 0.20 1.99", "In -3.09 -0.26 -0.30", "In -0.01 3.12 -0.25", "In 2.14 -2.56 2.37", "O -1.58 -1.14 0.93", "In -2.57 2.95 2.39", "O 1.06 1.65 0.91", "O 0.87 -1.00 3.17", "O -1.29 1.39 3.18", "O 0.81 -3.67 1.04", "O -1.24 4.05 1.06", "O -3.74 1.42 -1.21", "O 3.44 -1.02 -1.29", "In -0.21 0.20 -3.77", "O 1.07 -3.33 -1.77"]}, {"method": "HSE06", "charge": 5, "stable_for_fermi_levels_eV": null, "net_spin_μB": 1, "structure": "One S lies between the sites, with 2 O at 1.51 to 1.52 Å and 4 In at 2.82 to 2.96 Å. A 4-fold site of O is empty, 2.04 Å from the S. Its largest moments, in μB, are 0.56 on S, 0.15 on O and 0.14 on O.", "energy_eV": {"HSE06": -339.32}, "of_which_Kumagai_Oba_correction_eV": 3.781}, {"method": "HSE06", "charge": 4, "stable_for_fermi_levels_eV": [0.69, 0.81], "net_spin_μB": 0, "structure": "One O lies between the sites, with 1 S at 1.57 Å, 2 In at 2.20 to 2.33 Å and 2 O at 2.43 to 2.72 Å. One S lies between the sites, with 2 O at 1.56 to 1.57 Å and 2 In at 2.44 to 2.80 Å. A 4-fold site of O is empty, 1.34 Å from the O and 2.81 Å from the S. A 4-fold site of O is empty, 2.14 Å from the O and 1.30 Å from the S. The two empty sites are 3.33 Å apart. Those two atoms are 1.57 Å apart.", "energy_eV": {"HSE06": -339.423}, "of_which_Kumagai_Oba_correction_eV": 2.522, "nearest_atoms": ["O -0.56 0.10 0.21", "S 0.45 -0.72 -0.67", "O -0.29 -2.08 -0.83", "In 0.41 2.04 0.58", "In -2.44 -1.24 0.49", "In 0.39 -0.90 2.71", "In 2.58 1.80 -2.23", "In 0.26 -0.78 -3.10", "In 2.96 -0.64 0.59", "In -2.05 1.89 3.18", "O -0.75 0.34 3.92", "O 3.78 0.65 -0.97", "O -1.09 -2.23 1.81", "O 1.60 0.71 1.76", "O 1.77 2.97 -0.62", "O -0.77 3.08 1.87", "O 1.79 0.45 -3.72", "O -3.34 0.35 -0.46", "O -1.00 2.70 -0.96", "O 1.74 -2.13 1.52"], "next_state_found": {"method": "HSE06", "higher_by_eV": {"HSE06": 0.31}, "net_spin_μB": 0, "structure": "One S lies between the sites, with 2 O at 1.60 to 1.61 Å and 3 In at 2.61 to 2.76 Å. A 4-fold site of O is empty, 2.11 Å from the S."}}, {"method": "HSE06", "charge": 3, "stable_for_fermi_levels_eV": null, "net_spin_μB": 1, "structure": "One S lies 0.86 Å from a 4-fold site of O, with 1 O at 1.58 Å and 3 In at 2.51 to 2.64 Å. Of the host's other atoms, these have drawn apart: O–In from 2.23 to 2.96 Å. Its largest moments, in μB, are 0.45 on S, 0.24 on O and 0.13 on O.", "energy_eV": {"HSE06": -337.729}, "of_which_Kumagai_Oba_correction_eV": 1.469}, {"method": "HSE06", "charge": 2, "stable_for_fermi_levels_eV": [0.81, 1.54], "net_spin_μB": 0, "structure": "One S lies 0.96 Å from a 4-fold site of O, with 1 O at 1.65 Å and 3 In at 2.36 to 2.64 Å.", "energy_eV": {"HSE06": -337.805}, "of_which_Kumagai_Oba_correction_eV": 0.703, "nearest_atoms": ["S 0.00 0.00 0.00", "O 1.14 -1.19 -0.14", "In 0.38 -0.34 2.31", "In 0.46 2.24 -1.30", "In -2.26 -0.15 -1.35", "O -1.04 -1.61 -2.27", "O -0.96 1.19 -2.59", "O 1.86 0.85 -2.26"]}, {"method": "HSE06", "charge": 1, "stable_for_fermi_levels_eV": null, "net_spin_μB": 1, "structure": "One S lies 0.55 Å from a 4-fold site of O, with 4 In at 2.36 to 2.81 Å and 2 O at 2.38 to 2.89 Å. Its largest moments, in μB, are 0.42 on S and 0.40 on O.", "energy_eV": {"HSE06": -335.732}, "of_which_Kumagai_Oba_correction_eV": 0.207}, {"method": "HSE06", "charge": 0, "stable_for_fermi_levels_eV": [1.54, 2.6], "net_spin_μB": 0, "structure": "One S lies on a 4-fold site of O, with 4 In at 2.35 to 2.49 Å and 4 O at 2.87 to 3.00 Å.", "energy_eV": {"HSE06": -334.728}, "of_which_Kumagai_Oba_correction_eV": 0, "nearest_atoms": ["S 0.00 0.00 0.00", "In 0.97 -1.07 1.86", "In 0.88 1.74 -1.43", "In -1.85 -0.67 -1.44", "In -1.38 1.62 1.28", "O 1.90 -2.14 0.13", "O -0.51 0.65 -2.80", "O -0.55 0.24 2.93", "O -2.93 0.64 0.12", "O -0.56 2.98 -0.34"]}], "search": {"charges_tried": [-2, -1, 0, 1, 2, 3, 4, 5, 6, 7, 8], "r2SCAN_relaxations_in_the_small_cell": 566, "r2SCAN_relaxations_in_the_main_cell": 50, "HSE06_relaxations": 20}, "host_crystal": {"lattice": "relaxed in r²SCAN", "primitive_cell_Å": ["5.0785 5.0785 5.0785", "5.0785 -5.0785 -5.0785", "-5.0785 5.0785 -5.0785"], "atoms_Å": ["In 0.0000 0.0000 0.0000", "In 0.0000 5.0785 0.0000", "In 0.0000 0.0000 -5.0785", "In 5.0785 0.0000 0.0000", "In -2.1945 5.0785 -2.5393", "In 7.2731 0.0000 -2.5393", "In 2.1945 0.0000 -2.5393", "In 2.8840 5.0785 -2.5393", "In 2.5393 2.8840 0.0000", "In 2.5393 2.1945 -5.0785", "In 7.6178 2.1945 0.0000", "In -2.5393 2.8840 -5.0785", "In 0.0000 2.5393 -7.2731", "In 5.0785 2.5393 2.1945", "In 5.0785 2.5393 -2.8840", "In 0.0000 2.5393 -2.1945", "O 0.9685 1.4232 -3.7361", "O 4.1100 3.6553 -1.3424", "O -0.9685 3.6553 -3.7361", "O 6.0471 1.4232 -1.3424", "O 0.9685 8.7339 -1.3424", "O 4.1100 -3.6553 -3.7361", "O -0.9685 6.5017 -1.3424", "O 6.0471 -1.4232 -3.7361", "O 1.3424 6.0471 -3.6553", "O 3.7361 -0.9685 -1.4232", "O 1.3424 4.1100 -1.4232", "O 3.7361 0.9685 -3.6553", "O 3.7361 6.0471 3.6553", "O 1.3424 -0.9685 -8.7339", "O 3.7361 4.1100 1.4232", "O 1.3424 0.9685 -6.5017", "O 1.4232 6.4210 0.9685", "O 3.6553 -1.3424 -6.0471", "O 3.6553 6.4210 -0.9685", "O 1.4232 -1.3424 -4.1100", "O 3.6553 3.7361 -4.1100", "O 1.4232 1.3424 -0.9685", "O 1.4232 3.7361 -6.0471", "O 3.6553 1.3424 0.9685"], "static_permittivity_in_r2SCAN_xx_yy_zz": [10.5, 10.5, 10.5], "supercells": {"small": {"atoms": 80, "nearest_image_Å": 10.2}, "main": {"atoms": 160, "nearest_image_Å": 14.4, "matrix": [[-1, 1, 0], [-1, -1, -2], [-1, -2, -1]], "k_point": [-0.02, 0.52, -0.25]}, "large": {"atoms": 320, "nearest_image_Å": 17.6}}}, "notes_on_the_results": {"notes_with_values_in_HSE06_unless_they_name_another_method": ["S_O(+6) has more of the host's atoms off their sites than at 0, so its further carriers may be held by the rearranged host as much as by the defect.", "S_O(+6) moves, in r²SCAN, by -0.31 eV in the large cell, so its energy isn't converged with the size.", "S_O(+6) has a charge correction of 5.4 eV, so its energy is less sure.", "S_O(+6) fits a point charge poorly, so its correction may be off by 0.2 eV, by a rough estimate.", "S_O(+4) has more of the host's atoms off their sites than at 0, so its further carriers may be held by the rearranged host as much as by the defect.", "S_O(+4) moves, in r²SCAN, by -0.22 eV in the large cell, so its energy isn't converged with the size.", "S_O(+4) has a charge correction of 2.5 eV, so its energy is less sure.", "S_O(+4) has a state in which atoms of the host have joined or left their sites, which isn't counted, whether the host or a guest holds the further holes. It would lie under the less positive charges for a Fermi level below 1.12 eV. The state that is given lies 0.63 eV above it.", "S_O(+6) has a state in which atoms of the host have joined or left their sites, which isn't counted, whether the host or a guest holds the further holes. It would lie under the less positive charges for a Fermi level below 1.00 eV. The state that is given lies 0.99 eV above it.", "In HSE06 the host traps a hole by itself, 0.11 eV from the band's edge, so a further one that a defect holds no more than 0.05 eV deeper isn't counted."]}, "run_times": ["search of many r²SCAN relaxations, four at a time, in the small cell, 11 runs (80 atoms): 420 to 2,473 s each on 16 vCPUs (AMD EPYC, Intel Xeon).", "r²SCAN relaxation, in the main cell, 51 runs: 60 to 421 s each on 8 vCPUs (AMD EPYC, Intel Xeon).", "HSE06 band edges, in the primitive cell (40 atoms): 15 s on 32 vCPUs (AMD EPYC).", "r²SCAN band edges, in the primitive cell, 2 runs (40 atoms): 7 to 12 s each on 32 vCPUs (AMD EPYC).", "HSE06 relaxation, in the main cell, 21 runs: 6 to 20 s each on one H100.", "r²SCAN relaxation, in the large cell: 54 s on 32 vCPUs (AMD EPYC).", "r²SCAN relaxation, in the large cell, 5 runs: 6 to 10 s each on one H100.", "PBE0 relaxation, in the main cell, 6 runs: 6 to 10 s each on one H100.", "PBE0 band edges, in the primitive cell (40 atoms): 12 s on 32 vCPUs (AMD EPYC)."]}